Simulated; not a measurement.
{"formula": "NaBa2ReN4", "space_group": "P2_1/m", "property": "band gap under pressure", "method": {"name": "r²SCAN, from cells of slightly less and more volume with the shape and atoms relaxed, at 0 K", "program": "dft", "known_error": "In our tests of r²SCAN on nine mostly stiff crystals without moments, the gap's dE/d ln V was on average 1.0 eV from the measured one and its dE/dP 7 meV per GPa, though a soft crystal's error per GPa can be many times that."}, "notes": ["The slopes leave out spin–orbit coupling, which can change them.", "The remaining notes are on the crystal's structure and ground state.", "The gap in r²SCAN is typically 20 to 30% too narrow, by our tests."], "caution": "Some of these results are doubtful; see the notes after them.", "values": {"gap_slope_with_pressure_meV_per_GPa": null, "gap_slope_with_log_volume_eV": null, "least_direct_gap_slope_with_log_volume_eV": 1.03, "hydrostatic_bulk_modulus_GPa": 52.8}, "structure": {"cell": {"a": 6.477, "b": 6.118, "c": 7.565, "beta": 102.63}, "sites": [["Na", "2e", 0.2226, 0.25, 0.2982], ["Ba", "2e", 0.7514, 0.25, 0.4611], ["Ba", "2e", 0.7568, 0.25, 0.9625], ["Re", "2e", 0.2188, 0.25, 0.7865], ["N", "2e", 0.3554, 0.25, 0.0222], ["N", "2e", 0.4098, 0.25, 0.6399], ["N", "4f", 0.0464, 0.0131, 0.7404]], "relaxed_in": "r²SCAN", "starting_structure": "a guess, made by putting other elements into another crystal's structure, and relaxing or resizing it with learned potentials"}, "ground_state": {"method": "r²SCAN", "program": "dft", "energy_above_hull_meV_per_atom": 0, "band_gap_eV": 2.55, "band_gap_with_spin_orbit_eV": 2.55, "magnetic_order": "none"}, "notes_on_the_results": {"notes": ["With 2% less and more volume (steps of 0.02 in ln V), and the shape and atoms relaxed, the pressure changes by +1.11 and −1.00 GPa, which is a bulk modulus of 52.8 GPa. Each 1% of volume changes a by 0.06%, b by 0.19% and c by 0.61%, and the angles too.", "The r²SCAN gap changes by −29 meV when squeezed and by +15 meV when stretched. Those make no single slope, as the top of the valence bands moves to another k-point when squeezed. The squeezed side alone gives a dE/d ln V of 1.46 eV and the stretched side 0.76, and neither counts as a result.", "The least direct gap changes by −23 meV when squeezed and by +19 meV when stretched, so its dE/d ln V is 1.03 eV and its dE/dP is −19.6 meV per GPa."]}, "run_times": {"this_property": ["r²SCAN relaxation in a fixed cell, 7 runs (16 atoms, 120 k-points): from 13 s to 44 s (both of those: 6 steps) on 16 vCPUs, summing to 2.5 min.", "r²SCAN single point with band energies, 3 runs (16 atoms, 36 k-points, bands at 51 k-points): 4 to 15 s each on 16 vCPUs, summing to 26 s.", "Together these used 46 vCPU-minutes."]}}